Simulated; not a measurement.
{"formula": "BaZn2O3", "space_group": "Immm", "property": "dielectric response", "method": {"name": "r²SCAN perturbation theory, at 0 K", "program": "dft", "known_error": "In our tests against measurements, in r²SCAN, electronic permittivities of main-group and closed-shell compounds were typically 4% too high (65 crystals), and static ones from 20 to 40 were 16% off (20, mostly measured at room temperature)."}, "notes": ["The indices and the reflectance, at normal incidence, hold well below the gap and above the vibrations, and the polarisability is by Clausius and Mossotti's relation. A single permittivity is a mean over directions, and the single index and the reflectance follow from the mean electronic permittivity. The principal indices are listed lowest first, and the birefringence is their spread.", "Tensors have x along a and y in the plane of a and b, and a Born tensor is that of the atom at its site's listed position, with a row for each direction of the field. An element's sites are numbered in the structure's order.", "The listed frequencies are harmonic, at Γ and transverse, with each degenerate set given once. Stability away from Γ wasn't calculated.", "The remaining notes are on the crystal's structure and ground state.", "The gap of an oxide of Zn, Cd, In or tetravalent Sn in r²SCAN is often half the real one."], "structure": {"cell": {"a": 3.531, "b": 4.31, "c": 10.47}, "sites": [["Ba", "2a", 0, 0, 0], ["Zn", "4i", 0, 0, 0.3111], ["O", "2c", 0.5, 0.5, 0], ["O", "4j", 0.5, 0, 0.2146]], "relaxed_in": "r²SCAN", "starting_structure": "a calculated one from the Alexandria database"}, "values": {"static_permittivity": 24.4, "electronic_permittivity": 4.37, "ionic_permittivity": 20.1, "refractive_index": 2.09, "principal_refractive_indices": [2.087, 2.088, 2.095], "birefringence": 0.008, "reflectance_below_the_gap": 0.124, "electronic_polarisability_Å3_per_formula_unit": 10.1, "static_permittivity_tensor": [[18.4, 0, 0], [0, 39.2, 0], [0, 0, 15.7]], "electronic_permittivity_tensor": [[4.35, 0, 0], [0, 4.39, 0], [0, 0, 4.36]], "born_charges_e": [{"site": "Ba", "mean": 2.86, "tensor": [[2.98, 0, 0], [0, 2.78, 0], [0, 0, 2.8]]}, {"site": "Zn", "mean": 2.17, "tensor": [[2.07, 0, 0], [0, 2.37, 0], [0, 0, 2.06]]}, {"site": "O1", "mean": -2.41, "tensor": [[-2.02, 0, 0], [0, -2.47, 0], [0, 0, -2.76]]}, {"site": "O2", "mean": -2.39, "tensor": [[-2.56, 0, 0], [0, -2.53, 0], [0, 0, -2.08]]}], "infrared_active_frequencies_cm-1": [91, 114, 137, 162, 174, 272, 318, 348, 552], "permittivity_that_each_adds": [0.99, 1.07, 2.0, 10.5, 2.16, 0.0, 1.62, 1.55, 0.15], "other_optical_frequencies_cm-1": [164, 166, 242, 318, 447, 456], "highest_polar_longitudinal_frequency_cm-1": 607}, "ground_state": {"method": "r²SCAN", "program": "dft", "energy_above_hull_meV_per_atom": 23, "magnetic_order": "none"}, "notes_on_the_results": {"notes": ["Of the 20.1 that the ions add to the mean permittivity, 10.5 comes from the vibration at 162 cm⁻¹ (kinetic energy 76% O and 24% Zn), 2.16 from that at 174 cm⁻¹ (95% O) and 2.00 from that at 137 cm⁻¹ (56% Ba, 25% Zn and 20% O). The lowest vibration that adds 0.1 or more is at 91 cm⁻¹ (53% Ba and 39% Zn), and adds 0.99. The polar vibrations' mean frequency, weighted by what each adds and taken over inverse squares, is 157 cm⁻¹.", "The lowest optical vibration's kinetic energy is 53% Ba and 39% Zn, and the highest one's 97% O.", "The structure's symmetry forbids piezoelectricity."]}, "run_times": {"this_property": ["r²SCAN DFPT Γ-point phonons, permittivity and Born charges with their ground state (6 atoms, 200 k-points, further k-points of its own for the field's response): 15 s on 16 vCPUs (AMD EPYC)."]}}